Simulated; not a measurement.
{"formula": "Cs2NaRhH6", "space_group": "P-3m1", "property": "effective masses", "method": {"name": "r²SCAN without spin–orbit coupling or phonons, as the bare bands' conductivity masses, averaged over each edge's carriers at 300 K", "program": "The DFT code and BoltzTraP2 26.3.1"}, "notes": ["A carrier's mass is the harmonic mean over directions.", "The distance to the next band is the least at one k-point, among the states within 0.1 eV of the edge.", "Spin–orbit coupling splits a degenerate valence top, and can make the holes' density-of-states mass lighter.", "Values are capped at 50 mₑ. A heavier mass is only rough, and the interpolation's noise can make it far too light.", "The remaining notes are on the crystal's structure and ground state.", "The gap in r²SCAN is typically 20 to 30% too narrow, by our tests."], "caution": "Some of these results are doubtful; see the notes after them.", "structure": {"cell": {"a": 6.345, "c": 5.561}, "sites": [["Cs", "2d", "1/3", "2/3", 0.2931], ["Na", "1a", 0, 0, 0], ["Rh", "1b", 0, 0, 0.5], ["H", "6i", 0.1259, 0.8741, 0.6701]], "relaxed_in": "r²SCAN", "starting_structure": "a calculated one from the Alexandria database"}, "values": {"electron_mass_mₑ": 0.94, "electron_masses_by_direction_mₑ": {"in the ab plane": 0.83, "along c": 1.3}, "electron_density_of_states_mass_mₑ": 1.9, "effective_density_of_conduction_states_at_300_K_per_cm3": 6.7e+19, "conduction_bottom_at": "M", "distance_to_the_next_conduction_band_eV": 0.8, "hole_mass_mₑ": 30, "hole_masses_by_direction_mₑ": {"in the ab plane": 20, "along c": "over 50"}, "hole_density_of_states_mass_mₑ": 35, "effective_density_of_valence_states_at_300_K_per_cm3": 5.1e+21, "valence_top_at": "Γ", "distance_to_the_next_valence_band_eV": 0.0}, "ground_state": {"method": "r²SCAN", "program": "dft", "energy_above_hull_meV_per_atom": 0, "magnetic_order": "none"}, "notes_on_the_results": {"notes": ["Holes, whose edge lies at Γ: 20.2 mₑ in the ab plane and over 890 along c, with a harmonic mean of 29.9. Their density-of-states mass, with all bands and valleys, is 34.6 mₑ. Two bands meet at the edge, to within 5 meV.", "With spin–orbit coupling the valence top is at A, so the holes' masses may differ from these."], "on_the_method": {"known_error": "We have no test on bands as narrow as its holes', whose masses depend strongly on the functional, and whose real carriers often hop as small polarons."}}, "run_times": {"this_property": ["r²SCAN single point with band energies, 2 runs (10 atoms, 4×4×4 k-mesh): 4 s (bands at 1 k-point) and 7 s (bands at 51 k-points) on 4 vCPUs (AMD EPYC).", "r²SCAN single point with band energies, 4 runs (10 atoms, 4×4×4 k-mesh): from 4 s (bands at 140 k-points) to 7 s (bands at 320 k-points) on 16 vCPUs (AMD EPYC), summing to 21 s.", "BoltzTraP2, band interpolation and Boltzmann transport (10 atoms, 5 bands, 333 irreducible k-points): 7 s on 4 vCPUs (Intel Xeon).", "Together these used 6.8 vCPU-minutes."]}}